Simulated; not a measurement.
{"formula": "VN", "space_group": "I4_1md", "property": "Bader charges", "method": {"name": "r²SCAN, with Bader's analysis of the density", "program": "our DFT code", "known_error": "In our tests on over 100 crystals, our DFT code's and VASP's mean charges of an element differed by 0.01 e in the median, and by about 0.3 e at most, in perchlorates, where our DFT code's match a calculation with all the electrons."}, "notes": ["A Bader charge is not an oxidation state: in a salt it's usually smaller, and in an alloy it also counts how the atoms share the space.", "Our own script averages the atoms' charges, and gives any maximum of the density on a bond between two like atoms of a non-metal or metalloid to those atoms."], "caution": "The crystal's structure or ground state is in some doubt; see the notes after the results.", "values": {"mean_charges_e": {"V": 1.48, "N": -1.48}, "mean_basin_volumes_Å3": {"V": 7.8, "N": 9.1}}, "structure": {"cell": {"a": 2.672, "c": 9.495}, "sites": [["V", "4a", 0, 0, 0], ["N", "4a", 0, 0, 0.4177]], "relaxed_in": "r²SCAN", "starting_structure": "a guess, made by putting other elements into a known structure and scaling its cell"}, "ground_state": {"method": "r²SCAN", "program": "our DFT code", "energy_above_hull_meV_per_atom": 26, "magnetic_order": "none"}, "notes_on_the_results": {"notes": ["The remaining notes are on the crystal's structure and ground state.", "The crystal lies 26 meV per atom above another structure of this formula, one from the Materials Project in space group P-6m2.", "In r²SCAN, a gap as narrow as this crystal's is often half the real one, or less."]}, "run_times": {"this_property": ["Our DFT code, r²SCAN single point with Bader charges (4 atoms, 1,125 k-points): 6 s on 4 vCPUs (AMD EPYC)."]}}